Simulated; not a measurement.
{"formula": "NiPaF6", "space_group": "Fm-3m", "property": "magnetic ground state among collinear orders", "method": {"name": "r²SCAN+U (U = 2.4 eV on Ni)", "program": "dft", "known_error": "On oxides and halides with a U in our tests, it told rightly whether a magnet has a net moment or is an antiferromagnet in 158 of 184, missed measured ordered moments by 0.3 μB on average, and gave an order to 10 of 11 that really have none."}, "notes": ["The moments are spins alone, and a site's is that within a sphere whose radius is about 0.4 of its atom's shortest bond.", "The values with spin–orbit coupling rest on a further run, with no atom moved and the spins started along c. All the others leave it out.", "Few compounds of Pa have been made, so a missing competing phase is likelier than usual.", "A partly filled 5f shell has several states in r²SCAN, and a calculation can end in one that is up to 0.1 eV per atom above the lowest, with another gap and another ranking of the magnetic orders.", "The moments on protactinium are the spins alone, without the orbital moment, which opposes the spin and is usually as large or larger. The real moments on protactinium, and their order, may be quite different, or they may vanish.", "r²SCAN puts the filled 5f levels of protactinium too high and the empty ones too low, so the real gap may be much wider than r²SCAN's, as it was by 1.5 to 2 eV in our tests of three dioxides.", "With spin–orbit coupling a gap in r²SCAN+U is usually too narrow, so it needn't be nearer the real one than the gap without."], "caution": "Some of these results are doubtful; see the notes after them.", "structure": {"cell": {"a": 8.392}, "sites": [["Ni", "4a", 0, 0, 0], ["Pa", "4b", 0.5, 0.5, 0.5], ["F", "24e", 0.2381, 0, 0]], "relaxed_in": "r²SCAN+U (U = 2.4 eV on Ni)", "starting_structure": "a calculated one from the Alexandria database"}, "values": {"magnetic_order": "ferromagnetic", "kind_of_order_is_decided_in_this_method": true, "net_moment_μB_per_formula_unit": 3.0, "magnetisation_T": 0.24, "site_moments_μB": {"Ni": 1.76, "Pa": 0.81}, "with_spin_orbit": {"sizes_of_spin_moments_μB": {"Ni": 1.76, "Pa": 0.76}, "net_spin_moment_μB_per_formula_unit": 2.94}, "without_it_on_the_same_k_points": {"sizes_of_spin_moments_μB": {"Ni": 1.76, "Pa": 0.81}, "net_spin_moment_μB_per_formula_unit": 3.0}, "list_of_orders": [{"order": "parallel spins", "energy_meV_per_magnetic_atom": 0}, {"order": "spins opposed in 1/6 of the Ni–Pa pairs at 4.20 Å", "energy_meV_per_magnetic_atom": 2.2}, {"order": "spins opposed in 1/3 of the Ni–Pa pairs at 4.20 Å", "energy_meV_per_magnetic_atom": 4.3}, {"order": "spins opposed in half of the Ni–Pa pairs at 4.20 Å", "energy_meV_per_magnetic_atom": 6.2}, {"order": "Ni opposed to Pa (spins opposed in all of the Ni–Pa pairs at 4.20 Å)", "energy_meV_per_magnetic_atom": 12.8}]}, "ground_state": {"method": "r²SCAN+U", "program": "dft", "energy_above_hull_meV_per_atom": 85}, "notes_on_the_results": {"notes": ["By their coarse meshes of k-points, the list's energies can be several meV off.", "The lowest calculated mixture of competing phases rests on the fitted energy of Ni, with which that metal's compounds are usually off by 0.1 eV for each of its atoms, and seldom by over 0.3. Alloys and other metal-rich compounds of Ni are left out in r²SCAN+U, and one of them might lower the mixture.", "The pairs that F bridges at over 140° are Ni–F–Pa at 4.20 Å (180°).", "This is the lowest state found from seven collinear starts. The list's distances and energies, per Ni or Pa atom, are from rougher runs with fewer k-points, on the structure relaxed from parallel spins. With the full k-points, and relaxed only where that promised a gain, the best other state of short period (spins opposed in 1/3 of the pairs at 4.20 Å) lies 4.2 meV per Ni or Pa atom higher. An order that turns over less often, as with two layers up and two down, or unevenly, as with one spin in four, lies closer to parallel spins, at +2.0 meV per Ni or Pa atom with the full k-points, but isn't counted as the best other state. The list leaves out further states, from +8.6 up.", "A run that starts from free atoms' orbitals, with high parallel spins, ends instead in a metal. That lies 88 meV per atom above the lowest state that a search of the orbitals finds, with both on a starting guess that a learned potential had relaxed and DFT hadn't."]}}